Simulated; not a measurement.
{"film": "amorphous In–Ga oxide (In:Ga = 1:5)", "defect": "one added H", "method": "Plane-wave PAW DFT in VASP 6.6.1, with the potentials In_d, Ga_d_GW, Zn, O and H, at 450 eV, in a periodic amorphous cell of about 72 metal atoms, made self-consistent at the one k-point (¼, ¼, ¼). Each run begins with a rough one in PBEsol, which in a charged cell gives a BRMIX warning, as it starts from neutral atoms. Every run is a single point at a structure that r²SCAN relaxed in our DFT code, in a cell that a learned potential had quenched. A defect's structure is a minimum from a search about one site. It needn't be the lowest there, nor its charge the stable one. The cell has one defect for about 100 O, and a uniform background cancels any charge. Its O are matched to the perfect film's by the least movement, which also names any vacant site, and a distance from the defect is from the nearest of that site and its H. r²SCAN and LAK are meta-GGAs, and HSE06 is a screened hybrid. A shift is a core electron's binding energy, as XPS sees it, less its element's mean in the perfect cell. An initial-state shift has no hole, and is that of the depth of r²SCAN's 1s level, for the metals too. A shift with the hole comes from the cost in total energy of taking an electron from one atom's O 1s, In 3d, Ga 2p or Zn 2p shell and out of the cell, while the valence electrons relax, without spin, and the atoms and the other core electrons are held. That cost less the 1s level's depth is set against its mean over eight O, or two atoms of that metal, drawn at random from the perfect cell, and the difference is added to the initial-state shift. A defect's cell is aligned with the perfect one on the levels of the half of the atoms that lie furthest from the defect. The atoms described are any hydroxyl's O, the nearest metal to any H on metal and, where electrons are trapped, the nearby metal or pair of metals whose spheres gain most s electrons in r²SCAN. Beside an H, those must also match the metals that hold the electrons in our DFT code. If that leaves no O or no metal, the most changed one is added, which is that within 4 Å whose 1s level the defect moves most, up or down. In, Ga and Zn count as bonded to O within 2.65, 2.35 and 2.5 Å, and to H within 2.45, 2.2 and 2.25, and H to O within 1.3.", "film's_making": "The film is modelled by 8 cubic, periodic and stoichiometric cells of 180 atoms, with no surface and no hydrogen of their own. A learned potential cooled each from a melt, at 10 K/ps from 1,900 to 700 K, at no pressure. r²SCAN relaxed the cells to zero pressure, though a cube keeps a shear stress of about 1 GPa, and aged them: it put a vacancy (neutral, and +2) or a proton at each O, or a hydride beside each metal atom, relaxed, undid that and relaxed again, and kept any form that was over 0.04 eV lower with no O–O or metal–metal bond. A wider search can still find lower ones. A sputtered or ALD film isn't made so, and its structure may differ.", "known_errors": "An initial-state shift can have the wrong sign beside a defect: in our first 450 or so defects, r²SCAN's hole added 0.4 to 1.0 eV at a hydroxyl, and took 0.3 to 1.0 eV from a metal with trapped electrons, 0.2 ± 0.1 from a hydride's metal and 0.1 ± 0.2 from an O beside a vacancy. Beside a charged defect that was alone, with no free carriers, the shifts would be roughly 0.2 eV higher for each positive charge and lower for each negative one, which can be 100% of them, and that isn't added. The few drawn atoms leave the zero of the shifts with a hole unsure by about 0.04 eV, or 8% of a shift of 0.5 eV. In five defects' cells, a cutoff of 600 eV or four k-points moved r²SCAN's shifts by at most 0.01 eV, or 2% of their mean size. Between gases, such shifts were within about 5% of those of PySCF with all electrons, though each metal had only two or three gases. No larger cell was tried, and no second code has repeated a film.", "lab_check": "Against hydroxyls' measured O 1s shifts in eight crystalline hydroxides and oxyhydroxides, r²SCAN's were 14% (0.16 eV) off on average, mostly too small, which passes our bar of 25%. LAK's and HSE06's were 12% off. In amorphous InGaZnO₄, ZnGa₂O₄ and ZnAl₂O₄, seven separations of O 1s from a metal's line, less the same in that metal's own oxide, were 92% (0.23 eV) off in r²SCAN, which misses that bar, though the sources themselves scatter by 0.1 to 0.3 eV. The shifts of metal–metal bonds in GaSe and InSe had the right sign and were 33% too small, but are too few for a test. No shift at a vacancy or a hydride was checked.", "series": "XPS shifts: added H atoms in amorphous In–Ga oxide (In:Ga = 1:5)", "cell": {"name": "cell 7, site 123", "atoms_with_no_defect": "In12 Ga60 O108", "side_Å": 12.94, "film's_density_g/cm³": 5.5}, "charge": "−1", "hydrogen_is": "H on metal", "atoms_within_4_Å_of_the_defect_or_described_below,_by_their_numbers_in_this_cell,_xyz_in_Å": "H 180: 0.00 0.00 0.00; Ga 28: 0.31 -1.68 0.04; In 0: -0.60 1.12 -1.28; O 108: -1.46 -1.53 0.76; Ga 36: -1.43 0.02 1.82; O 163: 2.08 -0.90 0.69; O 123: 0.86 2.31 -0.12; O 139: 0.04 1.12 2.30; O 103: 0.97 0.35 -2.42; In 1: 2.07 1.08 1.56; O 73: 0.21 -2.26 -1.72; O 97: -2.45 1.25 0.87; O 173: -2.10 -0.23 -2.11; O 104: 0.86 -3.03 1.28; O 170: 3.35 1.32 -0.20; Ga 49: 3.53 -0.50 -0.55; Ga 65: 1.99 -2.04 2.38; Ga 43: -1.47 -1.76 -2.95; Ga 70: 1.50 -1.39 -3.14; O 155: -1.50 2.80 -2.07; O 114: -1.75 -0.81 3.47; Ga 44: 2.54 2.88 -1.03; In 6: -3.42 -2.04 -0.21", "about_this_form": ["This form came from a search for H on metal, which usually isn't the lowest at this charge: in r²SCAN a hydroxyl beside a metal–metal bond is often lower."], "atoms": [{"line": "O 1s of atom 108", "is": "the most changed O within 4 Å", "neighbours_(and_how_many_O_each_metal_has)": "Ga at 1.88 Å (4 O), Ga at 1.92 Å (4 O), In at 2.25 Å (5 O); H at 2.25 Å", "from_the_defect_Å": 2.25, "in_the_perfect_film": "Ga at 1.83 Å (4 O), Ga at 1.85 Å (4 O), In at 2.20 Å (5 O)", "moved_from_there_Å": 1.3, "initial-state_shift_in_r²SCAN_eV": -0.18, "of_which_the_change_from_the_perfect_film_eV": -0.45, "shift_with_the_hole_eV": {"r²SCAN": -0.4, "LAK": -0.4, "HSE06": -0.4}}, {"line": "Ga 2p of atom 28", "is": "the nearest metal to an H on metal", "neighbours": "O at 1.85, 1.92, 1.92 and 2.04 Å; H at 1.71 Å; nearest metal Ga at 2.91 Å", "from_the_defect_Å": 1.71, "in_the_perfect_film": "O at 1.82, 1.83, 1.87 and 1.90 Å; nearest metal Ga at 2.87 Å", "moved_from_there_Å": 0.38, "initial-state_shift_in_r²SCAN_eV": 0.47, "of_which_the_change_from_the_perfect_film_eV": 0.0, "shift_with_the_hole_eV": {"r²SCAN": 0.24, "LAK": 0.24, "HSE06": 0.26}}], "other_atoms_within_4_Å": {"columns": "the atom (and its neighbours), its distance from the defect in Å, its initial-state shift in r²SCAN, and the change in that from the perfect film, in eV", "rows": ["In 0 (4 O and 1 H, was 5 O) 1.80 -0.01 0.08", "Ga 36 (4 O) 2.32 0.34 0.08", "O 163 (InGa3) 2.37 0.62 -0.18", "O 123 (In2Ga2) 2.47 -0.02 -0.05", "O 139 (InGa2) 2.56 0.05 0.16", "O 103 (In2Ga) 2.63 -0.73 -0.09", "In 1 (6 O) 2.81 0.25 -0.01", "O 73 (InGa3) 2.85 0.21 -0.07", "O 97 (Ga3) 2.88 0.33 0.06", "O 173 (InGa2) 2.99 0.43 0.23", "O 104 (Ga3) 3.40 0.14 -0.38", "O 170 (InGa2) 3.60 0.06 -0.09", "Ga 49 (4 O) 3.60 0.35 -0.01", "Ga 65 (5 O) 3.71 0.57 -0.20", "Ga 43 (5 O) 3.74 0.13 -0.04", "Ga 70 (6 O) 3.74 -0.64 0.03", "O 155 (InGa2) 3.79 0.10 0.19", "O 114 (InGa2) 3.97 0.55 -0.27", "Ga 44 (5 O) 3.98 0.30 0.04", "In 6 (5 O, was 4 O) 3.99 0.07 -0.24"]}, "initial-state_shifts_in_r²SCAN_of_the_cell's_108_O": {"mean_change_from_the_perfect_film_of_the_12_within_4_Å_eV": -0.08, "greatest_eV": {"here": 1.06, "at_the_same_sites_in_the_perfect_film": 1.1}, "number_over_+0.8_eV": {"here": 2, "at_the_same_sites_in_the_perfect_film": 4}}, "rough_addition_to_the_shifts_beside_the_defect_if_it_were_alone,_with_no_background_or_free_carriers,_as_a_point_charge_in_the_film's_calculated_static_permittivity_eV": -0.22, "mean_seconds_for_one_hole_on_16_vCPUs,_with_the_last_two_starting_from_r²SCAN's_orbitals": {"the start in PBEsol": 285, "r²SCAN": 464, "LAK": 528, "HSE06": 2819}, "run_times": ["r²SCAN ground state, with core levels and field gradients, in VASP, 2 runs (180 to 181 atoms): 568 to 681 s each on 16 vCPUs (Intel Xeon).", "single points with a core hole in r²SCAN, then LAK, then HSE06, in VASP, 2 runs (181 atoms): 4,030 to 4,166 s each on 16 vCPUs (AMD EPYC).", "LAK ground state, with core levels and field gradients, in VASP (181 atoms): 1,102 s on 16 vCPUs (Intel Xeon).", "HSE06 ground state, with core levels and field gradients, in VASP (181 atoms): 3,439 s on 16 vCPUs (AMD EPYC)."]}